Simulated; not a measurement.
{"title": "CH₃Cl breaking its C–Cl bond, on bare Ru(10-10)", "sort": "an etchant's dissociation", "process": "chemical etching, by neutral molecules or atoms in a vacuum, with no ions, light or solvent", "equation": "the surface + CH₃Cl(g) → CH₃ (on 2 Ru) + Cl (on 2 Ru)", "notation": "A star marks an atom that is bound to the rest of the solid, a dot a dangling bond, and (g) one molecule or atom in the gas.", "surface": "bare Ru(10-10). The search for paths began from the prepared form, but the energies count from one that was found later, and that r²SCAN+rVV10 puts 0.06 eV lower (with the same bonds).", "molecules": ["CH₃Cl, chloromethane"], "series": [{"series": "A molecule breaks one of its bonds on a bare surface (the surface: bare Ru(10-10))", "what_changes": "the etchant", "here": "CH₃Cl"}, {"series": "A molecule breaks one of its bonds on a bare surface (the etchant: CH₃Cl)", "what_changes": "the surface and its site", "here": "bare Ru(10-10)"}], "method": {"slab": "The slab was cut from the bulk crystal, with 8 atomic layers. The lowest 4 are held at the bulk's places. For this record DFT relaxed all but the 32 held atoms of the slab's 64 (Ru₆₄), in a periodic cell of 10.79 by 10.07 Å at 122° (0.92 nm²) that is 25 Å high.", "dft": "Plane-wave PAW DFT, with a cutoff of 510 eV (around which the plane waves fade out), a 3×3 mesh of k-points centred on Γ, Gaussian smearing of 0.2 eV and a dipole correction. Each gas is one molecule in a box, at the same cutoff. Structures were converged on r²SCAN+rVV10's own forces, to 0.03 eV/Å unless a doubt says otherwise, by our optimiser, in which a learned potential only chooses the next point. Each energy is then a single point with a search for lower electronic states, magnetic ones included. The values in rev-vdW-DF2 and RPBE are such single points on r²SCAN+rVV10's structures, and not those methods' own minima or saddles. RPBE has no dispersion term, so can put a state that dispersion binds, as it does a large adsorbed molecule, far too high.", "search": "Paths were searched with the potential PET-MAD (PET-MAD-S 1.6, learned from r²SCAN without spin), with D3(BJ) added. From 6 choices of reacting atoms it relaxed 324 poses with the bonds half made, tried to climb from 54 of them to saddles, and drove the bonds from 30 other starts, and found 40 paths, repeats included. The choices were of these sorts: with only Cl drawn to Ru; with Cl drawn to Ru and C to Ru. 7 of the lowest paths were then tried in DFT. A path, or another reaction altogether, may exist. Beside those counts, a second search from 40 new starts, with another learned potential, offered DFT no further path. DFT also relaxed another form of the surface before the step, which another step's search on this surface had reached. The lowest product was sought from poses of the whole gas, and then by 391 relaxations in another learned potential, with the fragments set down at random sites or as in like cases' products. DFT relaxed 2 of the forms that those searches gave. The times that are listed leave out those searches' runs on the potentials.", "zero_point_terms": "They are harmonic, from the vibrations of 6 atoms at and around the reacting bonds, with all the others held.", "warnings": "The optimiser's points go through the program's interface for dynamics, which can warn of a trajectory's energy whenever the search jumps to an unrelated structure. A real change of electronic state at a given structure shows against its single point, and is then listed as a doubt."}, "known_errors": ["This sort of step hasn't been checked against measurements. Where 17 saddles from the same search were set against experiments, mostly for small molecules on silicon and metals, r²SCAN+rVV10's energy from the gas was off by 0.38 eV on average (70% of their mean size), and too low in 16. In a related check of 14 measured bonds of H, O, Cl and I atoms to metals, r²SCAN+rVV10 overbound by a mean 12% (28% in the four with a halogen), where RPBE erred by 5%.", "In a random 44 steps with a whole barrier, a harder search from another seed moved that by a mean 0.04 eV (3%), and lowered no highest saddle by over 0.05 eV, but in two it found only a barrier 0.3 or 0.5 eV (5 or 48%) higher. Of eight with a partial or stray path, it lowered one by 1.05 eV (75% of those barriers' mean). Of 11 with no barrier, it gave a saddle in one. ", "Energies are electronic ones, extrapolated to no smearing, with no zero-point, thermal or entropy terms and no spin–orbit coupling. They hold for this slab and coverage, and the slab's size wasn't varied for this case."], "doubts": ["Some of these results are doubtful; see the notes after them."], "reacting_bonds": {"mechanism_searched": "One C–Cl bond parts. The halves were drawn towards open atoms of the surface, but are free to end anywhere, or to part further.", "where_the_product's_search_began": "with only Cl drawn to Ru", "bonds_to_break": ["Cl69–C65"], "pairs_that_the_search_drew_together": ["Ru49–Cl69"]}, "outcome": "No path for this step was found, so the barrier is unknown. The search ended thus: “The search hadn't ended after 184 DFT calculations.” The product is the lowest that a separate search with the potential found, relaxed by DFT.", "values": [{"quantity": "barrier", "definition": "No path was found.", "eV": null}, {"quantity": "adsorption energy", "definition": "The energy of the adsorbed complex less that of the reactants apart. It's negative where the gas binds, before it reacts. Only places near the reacting sites were searched.", "eV": {"r²SCAN+rVV10": -0.93, "rev-vdW-DF2": -0.81, "RPBE": -0.17}, "agreement": "The slab's 2 methods with dispersion agree on the sign, and span 0.12 eV, or 13% of r²SCAN+rVV10's value. RPBE, without dispersion, has the same sign as r²SCAN+rVV10.", "zero_point_term_to_add_eV": {"r²SCAN+rVV10": 0.03}}, {"quantity": "reaction energy", "definition": "The energy of the surface after the step less that of the reactants apart. It's negative where the step releases energy.", "eV": {"r²SCAN+rVV10": -2.91, "rev-vdW-DF2": -2.69, "RPBE": -1.84}, "agreement": "The slab's 2 methods with dispersion agree on the sign, and span 0.22 eV, or 8% of r²SCAN+rVV10's value. RPBE, without dispersion, has the same sign as r²SCAN+rVV10.", "zero_point_term_to_add_eV": {"r²SCAN+rVV10": -0.07}}], "notes": ["In rev-vdW-DF2 the atoms' moments differ much from r²SCAN+rVV10's in the surface before the step, the adsorbed complex and the surface after the step.", "In RPBE the atoms' moments differ much from r²SCAN+rVV10's in the surface before the step, the adsorbed complex and the surface after the step."], "states": {"about": "All of these are r²SCAN+rVV10's, unless a key names another method. An atom's number is its place in the cell, and a bonded neighbour is any atom within about 1.3 times the sum of the covalent radii, which at a saddle can be a mere contact. Energies count from the surface before the step, with any arriving gas far away. Stiff vibrations are the harmonic ones above 1300 cm⁻¹, of the atoms around the reacting bonds alone. Atoms' moments are Hirshfeld's. Where a molecule has no bound empty level, its LUMO is a state of its box. A d band's centre is taken from 10 eV below the Fermi level to 5 eV above. The dipole is the whole cell's, and is positive where its positive end is on top.", "in_order": [{"state": "the surface before the step", "is": "a minimum", "bonded_neighbours_Å": {"Ru49": "10 Ru at 2.61 to 2.70"}, "bader_charges_e": {"Ru49": -0.03}, "moments_muB": {"cell": 0.0, "Ru49": 0.0}, "work_function_eV": 4.86, "d_band_centres_from_the_fermi_level_eV": {"Ru49": -1.85}, "cell's_moment_by_method_muB": {"r²SCAN+rVV10": 0.0, "rev-vdW-DF2": 0.0, "RPBE": 0.0}, "dipole_e_Å": 0.01}, {"state": "the arriving gas", "is": "a molecule of CH₃Cl", "lengths_Å": {"Cl69–C65": 1.78}, "stiff_vibrations_per_cm": [1375, 1478, 1480, 3066, 3168, 3169], "bonded_neighbours_Å": {"C65": "H68 1.09, H67 1.09, H66 1.09, Cl69 1.78", "Cl69": "C65 1.78"}, "bader_charges_e": {"C65": 0.17, "Cl69": -0.3}, "homo_lumo_gap_eV": {"r²SCAN+rVV10": 7.02}}, {"state": "the adsorbed complex", "is": "a minimum off the path, the lowest that was found with the gas whole, which may lie at another site", "energy_eV": -0.93, "lengths_Å": {"Cl69–C65": 1.81, "Cl69–Ru57": 2.45, "Cl69–Ru63": 3.65}, "stiff_vibrations_per_cm": [1353, 1446, 1456, 3045, 3155, 3172], "bonded_neighbours_Å": {"Ru57": "Cl69 2.45, 8 Ru at 2.61 to 2.72", "Ru63": "8 Ru at 2.58 to 2.71", "C65": "H66 1.09, H68 1.09, H67 1.09, Cl69 1.81", "Cl69": "C65 1.81, Ru57 2.45"}, "bader_charges_e": {"Ru57": 0.05, "Ru63": -0.04, "C65": 0.11, "Cl69": -0.28, "sum over the atoms from the gas": 0.03}, "moments_muB": {"cell": 0.63, "Ru57": -0.29, "Ru63": 0.73, "C65": 0.0, "Cl69": 0.0}, "work_function_eV": 4.05, "dipole_e_Å": 0.42, "other_bonds_since_the_reactants": "Ru57–Cl69 formed"}, {"state": "the surface after the step", "is": "a minimum", "energy_eV": -2.91, "lengths_Å": {"Cl69–C65": 5.04, "Ru49–Cl69": 3.53}, "stiff_vibrations_per_cm": [1435, 2538, 3027, 3103], "bonded_neighbours_Å": {"Ru49": "10 Ru at 2.59 to 2.70", "C65": "H66 1.09, H67 1.09, H68 1.14, Ru62 2.12, Ru60 2.36", "Cl69": "Ru57 2.40, Ru63 2.40"}, "bader_charges_e": {"Ru49": 0.0, "C65": -0.33, "Cl69": -0.5, "sum over the atoms from the gas": -0.77}, "moments_muB": {"cell": 0.07, "Ru49": -0.02, "C65": 0.0, "Cl69": 0.0}, "work_function_eV": 4.83, "cell's_moment_by_method_muB": {"r²SCAN+rVV10": 0.1, "rev-vdW-DF2": 0.0, "RPBE": 0.0}, "dipole_e_Å": 0.03, "other_bonds_since_the_reactants": "Ru57–Cl69, Ru60–C65, Ru60–H68, Ru62–C65 and Ru63–Cl69 formed"}]}, "structures": {"about": "Positions in Å of the reacting groups and the atoms that hold them, with the vacuum along +z. The minima and saddles are r²SCAN+rVV10's. The slab is periodic in its plane, so two bonded atoms may be printed a cell apart.", "the surface before the step": "Ru49 4.05 5.31 13.01; Ru57 5.39 7.44 13.69; Ru60 0.00 3.19 13.69; Ru62 2.70 3.19 13.69; Ru63 2.70 7.44 13.69", "the surface after the step": "Ru49 4.03 5.26 12.99; Ru57 -0.02 -1.07 13.74; Ru60 0.03 3.19 13.71; Ru62 2.63 3.19 13.77; Ru63 2.72 7.43 13.74; C65 1.50 3.14 15.56; H66 1.76 2.21 16.07; H67 1.85 4.01 16.11; H68 0.36 3.20 15.67; Cl69 4.05 7.48 15.73"}, "notes_on_the_results": {"doubts": ["In r²SCAN+rVV10 this slab is slightly lower with weak magnetic moments, which are probably an artefact of the functional.", "The program warned of the electronic state or energy of the surface after the step (changed spin, unconfirmed state)."]}, "run_times": ["search for the step's paths with the learned potential PET-MAD and D3(BJ), 2 runs (69 atoms): 2,277 to 2,970 s each on 16 vCPUs (AMD EPYC).", "starts for a second search with the learned potential PET-MAD and D3(BJ), 2 runs (69 atoms): 174 to 302 s each on 8 vCPUs (AMD EPYC).", "searches for saddles and their ends with a learned potential, and not DFT, 2 runs (69 atoms): 16 to 42 s each on one shared H100.", "r²SCAN+rVV10 relaxation, with the learned potential PET-MAD choosing the steps, 14 runs (64 to 69 atoms): 277 to 2,485 s each on 16 vCPUs (AMD EPYC, AMD EPYC 9755, Intel Xeon, Intel Xeon 6975P-C, Intel Xeon Platinum 8259CL).", "r²SCAN+rVV10 single point, with a search for lower electronic states, 14 runs (64 to 69 atoms): 1,542 to 5,292 s each on 16 vCPUs (AMD EPYC, AMD EPYC 9755, Intel Xeon, Intel Xeon 6975P-C, Intel Xeon Platinum 8488C).", "r²SCAN+rVV10 relaxation of a molecule in the DFT code, with the learned potential PET-MAD choosing the steps (5 atoms): 14 s on 8 vCPUs (AMD EPYC).", "r²SCAN+rVV10 single point of a molecule in the DFT code, with a search for lower electronic states (5 atoms): 18 s on 8 vCPUs (AMD EPYC).", "r²SCAN+rVV10 search for saddles and their ends in the DFT code, with the learned potential PET-MAD choosing the steps, 2 runs (69 atoms): 54,509 to 54,632 s each on 16 vCPUs (Intel Xeon, Intel Xeon 6975P-C).", "search for the lowest product with the learned potential PET-MAD and D3(BJ) (69 atoms): 850 s on 16 vCPUs (AMD EPYC).", "rev-vdW-DF2 single point of a molecule in the DFT code, with a search for lower electronic states (5 atoms): 15 s on 8 vCPUs (AMD EPYC).", "RPBE single point of a molecule in the DFT code, with a search for lower electronic states (5 atoms): 9 s on 8 vCPUs (AMD EPYC).", "rev-vdW-DF2 single point, with a search for lower electronic states, 4 runs (64 to 69 atoms): 414 to 887 s each on 16 vCPUs (Intel Xeon, Intel Xeon 6975P-C).", "RPBE single point, with a search for lower electronic states, 4 runs (64 to 69 atoms): 435 to 562 s each on 16 vCPUs (AMD EPYC 9755, Intel Xeon 6975P-C).", "r²SCAN+rVV10 force constants by finite differences in the DFT code, 4 runs (64 to 69 atoms): 1,703 to 3,752 s each on 16 vCPUs (AMD EPYC, AMD EPYC 9755, Intel Xeon, Intel Xeon 6975P-C).", "r²SCAN+rVV10 force constants by finite differences in the DFT code (5 atoms): 63 s on 8 vCPUs (AMD EPYC)."]}